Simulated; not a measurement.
{"formula": "EuMgNiH4", "space_group": "P2_13", "property": "Mössbauer parameters", "of": {"nucleus": "151Eu"}, "method": {"name": "r²SCAN", "program": "dft", "known_error": "In our tests its isomer shifts missed 26 measured ones by 1.3 mm/s on average, of a range of 14."}, "notes": ["The parameters are for atoms at rest. Velocities are for the γ ray of 21.54 keV. The coupling is eQVzz, for the ground level's tabulated quadrupole moment Q of +903 mb (Stone, IAEA, INDC(NDS)-0833, 2021).", "The isomer shift is against EuF₃, from the density at the nucleus by a straight line that is fitted to the measured shifts of 26 sites. It spreads the shifts of Eu(II) about half as widely again as they are measured. For Eu(III) it has held only in oxides and a fluoride. Beside Cl and Br, r²SCAN left that ion partly divalent, and its shift 4 mm/s too low. We haven't compared this nucleus's calculated couplings with measured ones.", "Spin–orbit coupling is left out, which can move the gradients at and beside Eu. In our tests it moved some heavy elements' by next to nothing, and Bi's in Bi₂Se₃ by over half.", "The gradients are those of the magnetic state, whose order, uneven filling of the orbitals or slight distortion can give a site a gradient or an asymmetry that the structure's symmetry forbids.", "The remaining notes are on the crystal's structure and ground state.", "r²SCAN can make the volume of a compound of divalent Eu 5% too small.", "r²SCAN puts europium's filled 4f states too high, so the real gap may be much wider than r²SCAN's.", "r²SCAN can choose the wrong magnetic order, or give one to a crystal that really has none."], "values": {"sites": {"Eu": {"isomer_shift_mm_per_s": -11.6, "quadrupole_coupling_mm_per_s": 20.77, "Vzz_1e21_V_per_m2": 16.5, "asymmetry": 0, "Vzz_axis": "along ⟨111⟩"}}}, "structure": {"cell": {"a": 6.781}, "sites": [["Eu", "4a", 0.3454, 0.3454, 0.3454], ["Mg", "4a", 0.6535, 0.6535, 0.6535], ["Ni", "4a", 0.0577, 0.0577, 0.0577], ["H", "4a", 0.9224, 0.9224, 0.9224], ["H", "12b", 0.0475, 0.5751, 0.2346]], "relaxed_in": "r²SCAN", "starting_structure": "a measured one from the Crystallography Open Database"}, "ground_state": {"method": "r²SCAN", "program": "dft", "energy_above_hull_meV_per_atom": 0, "magnetic_order": "ferromagnetic"}, "notes_on_the_results": {"notes": ["No hyperfine field is given, since in our tests at Eu and Gd its contact part was 3 to 8 times the whole measured field."]}, "run_times": {"this_property": ["r²SCAN single point with electric field gradients (28 atoms, 128 k-points, spin-polarised): 28 s on 16 vCPUs (AMD EPYC)."]}}